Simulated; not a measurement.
{"formula": "LuAlO3", "space_group": "Imma", "property": "electric field gradients and quadrupole couplings", "method": {"name": "r²SCAN", "program": "dft", "known_error": "In our tests on 74 crystals, 83 quadrupole couplings of various elements lay typically 10% from the measured ones, and within 25% four times in five, though small ones can be far off."}, "notes": ["The gradients are for atoms at rest. Vzz is the tensor's principal value of largest size. A coupling is the size of eQVzz/h, for the isotope's tabulated quadrupole moment Q (Stone, IAEA, INDC(NDS)-0833, 2021). A site's number counts its element's sites in the structure's order.", "Spin–orbit coupling is left out, which can move the gradients at and beside Lu. In our tests it moved some heavy elements' by next to nothing, and Bi's in Bi₂Se₃ by over half.", "The remaining notes are on the crystal's structure and ground state.", "The gap in r²SCAN is typically 20 to 30% too narrow, by our tests."], "caution": "The crystal's structure or ground state is in some doubt; see the notes after the results.", "structure": {"cell": {"a": 5.167, "b": 7.413, "c": 5.179}, "sites": [["Lu", "4e", 0, 0.25, 0.48], ["Al", "4a", 0, 0, 0], ["O", "4e", 0, 0.25, 0.8997], ["O", "8g", 0.25, 0.0557, 0.25]], "relaxed_in": "r²SCAN", "starting_structure": "a guess, made by putting other elements into another crystal's structure, and relaxing or resizing it with learned potentials"}, "values": {"sites": {"Lu": {"Vzz_1e21_V_per_m2": -19.6, "asymmetry": 0.57, "isotope": "175Lu", "quadrupole_coupling_size_MHz": 1655, "highest_NQR_line_MHz": 343}, "Al": {"Vzz_1e21_V_per_m2": 0.62, "asymmetry": 0.72, "Vzz_axis": "towards a neighbouring O", "isotope": "27Al", "quadrupole_coupling_size_MHz": 2.2, "highest_NQR_line_MHz": 0.609}, "O1": {"Vzz_1e21_V_per_m2": 2.5, "asymmetry": 0.79, "isotope": "17O", "quadrupole_coupling_size_MHz": 1.55, "highest_NQR_line_MHz": 0.423}, "O2": {"Vzz_1e21_V_per_m2": 1.87, "asymmetry": 0.52, "isotope": "17O", "quadrupole_coupling_size_MHz": 1.16, "highest_NQR_line_MHz": 0.331}}}, "ground_state": {"method": "r²SCAN", "program": "dft", "energy_above_hull_meV_per_atom": 57, "magnetic_order": "none"}, "notes_on_the_results": {"notes": ["By Löwdin's projections, Al's p orbital along the axis of Vzz holds 0.45 electrons, and the two across it 0.45 each on average. These counts move charge from anions to cations, so they compare only between sites with like neighbours, and to about 0.03 electron. In our tests an imbalance of under 0.2 electron followed the gradient poorly.", "The remaining notes are on the crystal's structure and ground state.", "Another structure of this formula, one from the Materials Project in space group Pnma, lies 50 meV per atom below the crystal."]}, "run_times": {"this_property": ["r²SCAN single point with electric field gradients (10 atoms, 7×7×7 k-mesh): 9 s on 4 vCPUs (AMD EPYC).", "r²SCAN single point (10 atoms, 7×7×7 k-mesh): 10 s on 4 vCPUs (AMD EPYC).", "Together these used 76 vCPU-seconds."]}}